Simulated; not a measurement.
{"formula": "Tl3PaS4", "space_group": "Cmmm", "property": "band gap", "method": {"name": "HSE06, without phonons or spin–orbit coupling, but for the values that name the coupling", "program": "dft", "known_error": "In our three tests on gaps that end in an empty f level, HSE06 without spin–orbit coupling lay 0 to 1.1 eV above the measured optical gap."}, "notes": ["HSE06's band edges were sought on its k-mesh, at points where the ground state's bands lie at or near their edges, and where its own levels pointed to a narrower gap. So a place that symmetry doesn't fix is usually taken from those bands, and is only rough.", "The change that spin–orbit coupling makes to the gap is from HSE06 made self-consistent with it.", "Coordinates of k are in the reciprocal axes of the conventional cell.", "The remaining notes are on the crystal's structure and ground state.", "Few compounds of Pa have been made, so a missing competing phase is likelier than usual.", "The ground state's two gaps alone don't show whether spin–orbit coupling has inverted the bands."], "structure": {"cell": {"a": 8.913, "b": 12.277, "c": 4.118}, "sites": [["Tl", "2a", 0, 0, 0], ["Tl", "4f", 0.25, 0.25, 0.5], ["Pa", "2b", 0.5, 0, 0], ["S", "4h", 0.2972, 0, 0.5], ["S", "4i", 0, 0.2926, 0]], "relaxed_in": "r²SCAN+rVV10", "starting_structure": "a calculated one from the Open Quantum Materials Database"}, "values": {"band_gap_eV": 1.08, "gap_type": "indirect", "valence_top_at": "zone-boundary point k = (0, 1, 0)", "conduction_bottom_at": "near k = (0, 1, 0.43)", "least_direct_gap_eV": 1.56, "least_direct_gap_at": "zone-boundary point k = (0, 0, 0.5)", "band_gap_with_spin_orbit_eV": 0.88, "least_direct_gap_with_spin_orbit_eV": 1.26}, "ground_state": {"method": "r²SCAN+rVV10", "program": "dft", "energy_above_hull_meV_per_atom": 0, "band_gap_eV": 0.56, "band_gap_with_spin_orbit_eV": 0.35, "magnetic_order": "none"}, "run_times": {"this_property": ["HSE06 single point with band energies, 2 runs (8 atoms, bands at 7 k-points): 55 s (45 k-points) and 1.9 min (105 k-points) on 16 vCPUs.", "HSE06+SOC single point with band energies (8 atoms, 45 k-points, bands at 4 k-points): 5.6 min on 16 vCPUs (AMD EPYC).", "Together these used 2.2 vCPU-hours."]}}